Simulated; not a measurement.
{"series": "Core levels after adsorption of NbCl5 on Si(100)", "what_changes": "how the surface is ended", "about": "These values are gathered from the members' own records, and the series may have further members that aren't given here. A pair of members is compared in the methods that have both. The methods disagree on it if two put it in opposite orders, each by more than any stated margin, and it's otherwise too close to tell if one is within that margin. Signs are counted likewise. A percentage is null where the mean size is within the margin. Agreement between methods doesn't show that they're right.", "quantities": [{"quantity": "Nb 3d5/2 binding energy from the clean face's vacuum level, in eV", "methods_and_checks": ["Plane-wave PAW DFT in VASP 6.6.1, as the difference of total energies with and without a core hole, corrected on a surface for the hole's periodic images. Each functional takes the same structure, which r²SCAN+rVV10 in our DFT code relaxed, mostly from a learned potential's proposal. Each element's binding energies are tied to one measured line, so the functionals' agreement on their size shows little, and it's their changes between members that test them. The runs have a frozen core, and on our test molecules r²SCAN's 2p shifts of Al, Si, P and S were on average 6 to 7% larger than all-electron PySCF's, by up to 0.6 eV, and some metals' were off by as large a share or more. A small shift whose initial- and final-state parts nearly cancel can be off by a larger one. A member with unlike atoms of an element gives the sort that its note names. Unless the quantity names an element, that atom can be of another element from one member to the next, as the one that binds comes first. Outside metals each face has its own zero, its vacuum level, so a change of binding energy between faces includes that of their potentials, and spectra wouldn't show it as it stands. Members can differ in their site and coverage, and their own records have the known errors."], "members": [{"member": "Si(100)-(2×1), with one H on each dimer atom", "note": "3d5/2 of Nb in NbCl5, bonded to H and 5 Cl; its own record has a doubt; its sort is unchecked against measurements. Its energy was slow to settle, probably as electrons drifted into a level that the hole pulls down, so every functional's value may include some or all of that transfer. Its values, but for PBEsol's, are from a second start, which stops sooner, with less transfer of electrons, and where a transfer is real the first may be the better.", "HSE06": 212.31, "PBEsol": 211.69}, {"member": "Si(100)-(2×1), with one OH and one H on each dimer, and every OH on the same side of the row", "note": "3d5/2 of Nb in NbCl5, bonded to 5 Cl, and to O of the surface; its own record has a doubt; its sort is unchecked against measurements. Its energy was slow to settle, probably as electrons drifted into a level that the hole pulls down, so every functional's value may include some or all of that transfer.", "r²SCAN": 211.3, "HSE06": 211.53, "PBEsol": 210.7}]}, {"quantity": "shift from free NbCl5's Nb bonded to 5 Cl, in eV", "methods_and_checks": ["Plane-wave PAW DFT in VASP 6.6.1, as the difference of total energies with and without a core hole, corrected on a surface for the hole's periodic images. Each functional takes the same structure, which r²SCAN+rVV10 in our DFT code relaxed, mostly from a learned potential's proposal. Each element's binding energies are tied to one measured line, so the functionals' agreement on their size shows little, and it's their changes between members that test them. The runs have a frozen core, and on our test molecules r²SCAN's 2p shifts of Al, Si, P and S were on average 6 to 7% larger than all-electron PySCF's, by up to 0.6 eV, and some metals' were off by as large a share or more. A small shift whose initial- and final-state parts nearly cancel can be off by a larger one. A member with unlike atoms of an element gives the sort that its note names. Unless the quantity names an element, that atom can be of another element from one member to the next, as the one that binds comes first. Outside metals each face has its own zero, its vacuum level, so a change of binding energy between faces includes that of their potentials, and spectra wouldn't show it as it stands. Members can differ in their site and coverage, and their own records have the known errors."], "members": [{"member": "Si(100)-(2×1), with one H on each dimer atom", "note": "3d5/2 of Nb in NbCl5, bonded to H and 5 Cl; counted from free NbCl5's Nb bonded to 5 Cl; its own record has a doubt; its sort is unchecked against measurements. Its energy was slow to settle, probably as electrons drifted into a level that the hole pulls down, so every functional's value may include some or all of that transfer. Its values, but for PBEsol's, are from a second start, which stops sooner, with less transfer of electrons, and where a transfer is real the first may be the better.", "PBEsol": -2.44}, {"member": "Si(100)-(2×1), with one OH and one H on each dimer, and every OH on the same side of the row", "note": "3d5/2 of Nb in NbCl5, bonded to 5 Cl, and to O of the surface; counted from free NbCl5's Nb bonded to 5 Cl; its own record has a doubt; its sort is unchecked against measurements. Its energy was slow to settle, probably as electrons drifted into a level that the hole pulls down, so every functional's value may include some or all of that transfer.", "r²SCAN": -3.41, "HSE06": -3.19, "PBEsol": -3.43}]}, {"quantity": "Cl 2p3/2 binding energy from the clean face's vacuum level, in eV", "methods_and_checks": ["Plane-wave PAW DFT in VASP 6.6.1, as the difference of total energies with and without a core hole, corrected on a surface for the hole's periodic images. Each functional takes the same structure, which r²SCAN+rVV10 in our DFT code relaxed, mostly from a learned potential's proposal. Each element's binding energies are tied to one measured line, so the functionals' agreement on their size shows little, and it's their changes between members that test them. The runs have a frozen core, and on our test molecules r²SCAN's 2p shifts of Al, Si, P and S were on average 6 to 7% larger than all-electron PySCF's, by up to 0.6 eV, and some metals' were off by as large a share or more. A small shift whose initial- and final-state parts nearly cancel can be off by a larger one. A member with unlike atoms of an element gives the sort that its note names. Unless the quantity names an element, that atom can be of another element from one member to the next, as the one that binds comes first. Outside metals each face has its own zero, its vacuum level, so a change of binding energy between faces includes that of their potentials, and spectra wouldn't show it as it stands. Members can differ in their site and coverage, and their own records have the known errors."], "members": [{"member": "Si(100)-(2×1), with one H on each dimer atom", "note": "2p3/2 of Cl in NbCl5, bonded to Nb; the mean of 4 at 203.69 and 1 at 204.41 in r²SCAN; its own record has a doubt; its sort is unchecked against measurements. At least one line's energy was slow to settle, probably as electrons drifted into a level that the hole pulls down, so every functional's value may include some or all of that transfer. At least one line's values, but for PBEsol's, are from a second start, which stops sooner, with less transfer of electrons, and where a transfer is real the first may be the better.", "HSE06": 203.88, "PBEsol": 203.79}, {"member": "Si(100)-(2×1), with one OH and one H on each dimer, and every OH on the same side of the row", "note": "2p3/2 of Cl in NbCl5, bonded to Nb; the mean of 4 at 203.34 and 1 at 203.73 in r²SCAN; its own record has a doubt; its sort is unchecked against measurements. At least one line's energy was slow to settle, probably as electrons drifted into a level that the hole pulls down, so every functional's value may include some or all of that transfer. At least one line's values, but for PBEsol's, are from a second start, which stops sooner, with less transfer of electrons, and where a transfer is real the first may be the better.", "HSE06": 203.51, "PBEsol": 203.34}]}, {"quantity": "shift from free NbCl5's Cl bonded to Nb, in eV", "methods_and_checks": ["Plane-wave PAW DFT in VASP 6.6.1, as the difference of total energies with and without a core hole, corrected on a surface for the hole's periodic images. Each functional takes the same structure, which r²SCAN+rVV10 in our DFT code relaxed, mostly from a learned potential's proposal. Each element's binding energies are tied to one measured line, so the functionals' agreement on their size shows little, and it's their changes between members that test them. The runs have a frozen core, and on our test molecules r²SCAN's 2p shifts of Al, Si, P and S were on average 6 to 7% larger than all-electron PySCF's, by up to 0.6 eV, and some metals' were off by as large a share or more. A small shift whose initial- and final-state parts nearly cancel can be off by a larger one. A member with unlike atoms of an element gives the sort that its note names. Unless the quantity names an element, that atom can be of another element from one member to the next, as the one that binds comes first. Outside metals each face has its own zero, its vacuum level, so a change of binding energy between faces includes that of their potentials, and spectra wouldn't show it as it stands. Members can differ in their site and coverage, and their own records have the known errors."], "members": [{"member": "Si(100)-(2×1), with one H on each dimer atom", "note": "2p3/2 of Cl in NbCl5, bonded to Nb; the mean of 4 at -2.14 and 1 at -1.42 in r²SCAN; counted from free NbCl5's Cl bonded to Nb (the mean of 5 such atoms, at 205.83 eV in r²SCAN, which lie from 205.43 to 206.10); its own record has a doubt; its sort is unchecked against measurements. At least one line's energy was slow to settle, probably as electrons drifted into a level that the hole pulls down, so every functional's value may include some or all of that transfer. At least one line's values, but for PBEsol's, are from a second start, which stops sooner, with less transfer of electrons, and where a transfer is real the first may be the better.", "PBEsol": -2.04}, {"member": "Si(100)-(2×1), with one OH and one H on each dimer, and every OH on the same side of the row", "note": "2p3/2 of Cl in NbCl5, bonded to Nb; the mean of 4 at -2.49 and 1 at -2.10 in r²SCAN; counted from free NbCl5's Cl bonded to Nb (the mean of 5 such atoms, at 205.83 eV in r²SCAN, which lie from 205.43 to 206.10); its own record has a doubt; its sort is unchecked against measurements. At least one line's energy was slow to settle, probably as electrons drifted into a level that the hole pulls down, so every functional's value may include some or all of that transfer. At least one line's values, but for PBEsol's, are from a second start, which stops sooner, with less transfer of electrons, and where a transfer is real the first may be the better.", "HSE06": -2.37, "PBEsol": -2.5}]}]}